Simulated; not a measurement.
{"formula": "ZnSeO3", "space_group": "C2/m", "property": "relaxed structure and formation energy", "method": {"name": "r²SCAN+rVV10", "program": "dft", "known_error": "On layered crystals in our tests, it missed measured formation enthalpies by 0.08 eV per atom and volumes by 1.9% on average. Its competing phases and elements may have used any of our builds. Put on one zero, their energies agreed within 0.13 meV per atom in nine of ten, but about one magnetic run in fifty ended in another state."}, "notes": ["A learned potential took the relaxation's first steps, and DFT finished it. No distortion of lower symmetry was looked for, except any that an order of spins or orbitals brings, so the crystal may be unstable against one.", "The hull is built from a list of measured and predicted phases of these elements, in the same method. Most of those were relaxed by a learned potential and then loosely by DFT, which in a few left the potential's cell as it was.", "A label such as O1 counts that element's sites, in the structure's order.", "The formation energy is relative to hcp Zn, trigonal Se and O₂ molecules.", "The gap in r²SCAN+rVV10 is typically 20 to 30% too narrow, by our tests."], "values": {"formation_energy_eV_per_atom": -1.181, "energy_above_hull_meV_per_atom": 52, "cohesive_energy_eV_per_atom": 3.77, "band_gap_eV": 3.41, "gap_is_direct": false, "least_direct_gap_eV": 3.74, "density_g_per_cm3": 4.71, "volume_Å3_per_atom": 13.56, "magnetic_order": "none", "dimensions_of_bonding": 2, "is_polar": false, "nearest_neighbours_Å": {"Se–O": 1.72, "Zn–O": 2.07}, "neighbours": {"Zn": "6 O (2 at 2.07, 2 at 2.08 and 2 at 2.09 Å) [ZnO₆ octahedron, angles 86 to 93°]", "Se": "3 O at 1.72 Å [SeO₃ trigonal pyramid]", "O1": "1 Se at 1.72 Å and 2 Zn at 2.08 Å", "O2": "1 Se at 1.72 Å and 2 Zn at 2.07 and 2.09 Å"}, "shortest_distances_of_other_pairs_Å": {"Zn–Zn": 2.87}, "lowest_mixture_of_other_formulas": [{"formula": "ZnSe2O5", "space_group": "Pbcn", "share_of_atoms": 0.8, "formation_energy_eV_per_atom": -1.064, "structure_is_from": "the Materials Project"}, {"formula": "ZnO", "space_group": "P6_3mc", "share_of_atoms": 0.2, "formation_energy_eV_per_atom": -1.665, "structure_is_from": "the Materials Project"}], "energy_above_that_mixture_meV_per_atom": 3}, "measured": ["Measured on ZnSeO3 (β): density 4.71 g/cm³.", "Measured on ZnSeO3 (phase not stated): formation enthalpy -1.352 eV/atom (298 K).", "Measured on ZnSeO3 (phase not stated): formation enthalpy -155.9 kcal/mol, or -1.352 eV/atom (298 K).", "Measured on ZnSeO3 (Pbca): volume 13.40 Å³/atom (diffraction)."], "structure": {"cell": {"a": 4.991, "b": 8.565, "c": 6.724, "beta": 109.39}, "sites": [["Zn", "4g", 0, 0.1675, 0], ["Se", "4i", 0.3646, 0, 0.7006], ["O", "4i", 0.1041, 0, 0.8149], ["O", "8j", 0.0725, 0.3422, 0.8106]], "relaxed_in": "r²SCAN+rVV10", "before_relaxation": {"source": "a calculated one from the Alexandria database", "space_group": "C2/m", "cell": {"a": 5.086, "b": 8.79, "c": 7.246, "beta": 108.36}, "sites": [["Zn", "4g", 0, 0.1666, 0], ["Se", "4i", 0.3757, 0, 0.722], ["O", "4i", 0.1055, 0, 0.8224], ["O", "8j", 0.0787, 0.3426, 0.824]]}}, "notes_on_the_results": {"notes": ["Through its 6 O, Zn shares edges with 3 Zn, and corners with 6 Se. Through its 3 O, Se shares corners with 6 Zn.", "The strongest bonds, judged by their lengths, form layers, and the shortest contact between those is Se–Se at 3.40 Å.", "The crystal lies 52 meV per atom above another structure of this formula, a measured one (COD 9017370) in space group Pbca. That structure has a formation energy of −1.234 eV per atom and 13.1 Å³ per atom, and is listed with 40 atoms in its primitive cell. On its own mesh of k-points, that structure's gap is 4.7 eV in r²SCAN+rVV10.", "No moments survive from a start with parallel spins.", "The band gap is indirect, from a point near k = (0.66, 0, −0.2) to the zone-boundary point k = (0, 1, 0). The least direct gap lies at a point near k = (0.13, 0.99, 0.11). Here k is in the reciprocal axes of the conventional cell."]}, "run_times": {"relaxation_and_ground_state": ["The learned potential PET-MAD, first guess at the structure, which DFT may not use (10 atoms): 14 s on 4 vCPUs (AMD EPYC).", "r²SCAN+rVV10 single point (10 atoms, 80 k-points, spin-polarised): 12 s on 4 vCPUs (Intel Xeon).", "r²SCAN+rVV10 relaxation, 2 runs (10 atoms): 9 s (80 k-points, 9 steps) and 9 s (288 k-points, 2 steps) on 16 vCPUs (AMD EPYC).", "r²SCAN+rVV10 single point with band energies (10 atoms, 81 k-points, bands at 135 k-points): 6 s on 16 vCPUs (AMD EPYC).", "r²SCAN+rVV10 single point with band energies, 2 runs (10 atoms, 81 k-points): 10 s (bands at 33 k-points) and 10 s (bands at 17 k-points) on 4 vCPUs (Intel Xeon).", "Together these used 9.5 vCPU-minutes."]}}